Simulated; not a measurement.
{"formula": "Ta5N6", "space_group": "P6_3/mcm", "property": "a calculation that gave no result", "of": {"calculation": "a search for hops in a learned potential", "settings": {"ion": "N", "by": "interstitial"}}, "method": {"name": "a search for hops in a learned potential, for the crystal as relaxed in r²SCAN", "program": "UPET 0.3.1, and the DFT code"}, "structure": {"cell": {"a": 5.185, "c": 10.421}, "sites": [["Ta", "4d", "1/3", "2/3", 0], ["Ta", "6g", 0.3241, 0, 0.25], ["N", "12k", 0.3414, 0, 0.6214]], "relaxed_in": "r²SCAN", "starting_structure": "a measured one from the Crystallography Open Database"}, "ground_state": {"method": "r²SCAN", "program": "dft", "energy_above_hull_meV_per_atom": 18, "magnetic_order": "none"}, "notes_on_the_results": {"notes": ["No barrier is given for interstitial N, since the search in the learned potential failed to reach the saddle of a hop that may decide the barrier, and a second search, in PET-OMat, gave no sound path either. So DFT had no sound path to calculate. The search ran in the learned potential PET-MAD, in a supercell of 66 atoms that repeats every 9.0 Å, with the crystal's lattice held. The interstitial and its saddles were then relaxed again in a cell of 198 atoms (13.8 Å), whose energies are given. The interstitial can rest in several forms. Form A is at (0.23, 0.23, 0.03), with 2 Ta at 2.03 Å and 1 N at 1.36 Å. Form B, which is 0.11 eV higher, is at (0.33, 0.67, 0.21), with 4 Ta at 1.92 to 2.01 Å and 6 N at 2.22 to 2.47 Å. Form C, which is 0.22 eV higher, is at (0.16, 0.22, 0.11), with 3 Ta at 2.07 to 2.23 Å and 1 N at 1.37 Å. Form D, which is 0.23 eV higher, is at (0.27, 0.41, 0.12), with 3 Ta at 1.99 to 2.21 Å and 1 N at 1.30 Å. Energies are counted from the interstitial's lowest form. The interstitial's lowest hops are one from form B to form B, of 0.78 Å along c, with its saddle at 0.36 eV (0.67 in the smaller cell); one from form A to form B, in which 2 atoms move together, by 2.43 and 2.19 Å, at 1.95 eV; one from form B to form B, in which 2 atoms move together, by 2.43 and 2.43 Å, at 2.23 eV. Of 80 candidate hops, 5 were followed to a saddle, and 2 of those proved to be several hops in a row. As the potential relaxes them, without DFT, the hops that it followed to a saddle cross the crystal in the ab plane at 1.95 eV, which is at best an upper limit. That figure doesn't count as a value. Halfway along, and roughly relaxed by the potential in the smaller cell, one hop whose saddle wasn't reached lies at 0.42 eV. The search broke down there, so that is no result. Its band had its highest image at 16.27 eV when given up, which is no result either. The search was then repeated with PET-OMat as the potential. As the potential relaxes them, without DFT, the hops that it followed to a saddle cross the crystal in the ab plane at 0.78 eV, which fails a check and may be far off. That figure doesn't count as a value. As the potential relaxes it, a form of the interstitial has equivalent places 0.7 Å apart, which the search counts as one. No saddle was sought for the step between them, so if the path needs that step, the barrier may be higher. Halfway along, and roughly relaxed by the potential in the smaller cell, one hop whose saddle wasn't reached lies at 0.00 eV (though its saddle is probably over 0.27). The search broke down there, so that is no result. Its band had its highest image at 5.39 eV when given up, which is no result either. Every barrier, place, length and energy here, but the perfect crystal's, comes from structures that the learned potential relaxed and DFT didn't. Fixed settings of the search for hops, unless a run says otherwise: BFGS relaxes the defect's forms to 0.015 eV/Å or for 150 steps, whichever comes first. Each hop is first relaxed halfway along, in up to 5 of the roomiest ways past the atoms in between. Only hops that may bear on a barrier, and a few more, get a band, by one of those ways. Another way gets one only if its middle lies below that band's top, so a lower way can be missed. A band starts with 5 to 9 images between its ends, and has springs of 1 eV/Å² and the improved tangent. FIRE moves it to 0.3 eV/Å or for 25 steps, and then, with its top image climbing and looser limits for the others, to 0.04 eV/Å or for 80 steps. A band that passes a resting place is split there. A top image that hasn't settled is then moved on its own, by BFGS. A hop is given up if its ends relax to other places, if over 0.12 eV/Å is left on its top image, or if an atom jumps over 2.2 Å between images. In a larger cell BFGS relaxes each form and saddle to 0.01 eV/Å or for 110 steps, with a saddle kept from moving along its band. Any band still running 120 minutes into the search is stopped, and so is any relaxation at 180 minutes. Within one search, any second potential only recalculates the energies, with no atom moved, and its figures aren't given here."]}, "run_times": {"this_calculation": ["The learned potential PET-MAD, relaxations and nudged elastic bands for an interstitial's hops, then single points of the smaller cell in PET-OMat (67 atoms, at least 5 paths, minima and saddles relaxed again with 199 atoms): 2.0 h on 16 vCPUs (Intel Xeon).", "The learned potential PET-OMat, relaxations and nudged elastic bands for an interstitial's hops, then single points of the smaller cell in PET-MAD (67 atoms, at least 7 paths, minima and saddles relaxed again with 199 atoms): 80 min on 16 vCPUs (Intel Xeon).", "Together these used 53 vCPU-hours."]}}